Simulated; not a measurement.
{"formula": "Sc3Cu3GeSi2", "space_group": "P-62m", "property": "band gap", "method": {"name": "HSE06, without phonons or spin–orbit coupling", "program": "dft", "known_error": "In our tests HSE06 closed several narrow gaps, of up to 0.3 eV, and an optical one of 0.75 eV. A zero can also be false where the real crystal has a lower symmetry."}, "structure": {"cell": {"a": 6.414, "c": 3.964}, "sites": [["Sc", "3f", 0.4312, 0, 0], ["Cu", "3g", 0.7502, 0, 0.5], ["Ge", "1a", 0, 0, 0], ["Si", "2d", "1/3", "2/3", 0.5]], "relaxed_in": "r²SCAN", "starting_structure": "a calculated one from the Open Quantum Materials Database"}, "values": {"band_gap_eV": 0.0}, "ground_state": {"method": "r²SCAN", "program": "dft", "energy_above_hull_meV_per_atom": 11, "band_gap_eV": 0.0, "magnetic_order": "none"}, "run_times": {"this_property": ["HSE06 single point with band energies (9 atoms, 175 k-points, bands at 5 k-points): 51 s on 16 vCPUs (AMD EPYC)."]}}